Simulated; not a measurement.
{"material": "BaZr₀.₅Sn₀.₅O₃/BaZr₀.₅Ge₀.₅O₃ on BaZr₀.₅Ge₀.₅O₃(001)", "family": "junctions of perovskite oxides", "design": {"substrate": "BaZr0.5Ge0.5O3", "face": "001", "first": "BaZr0.5Sn0.5O3", "second": "BaZr0.5Ge0.5O3"}, "junction": "BaZr₀.₅Sn₀.₅O₃/BaZr₀.₅Ge₀.₅O₃ on BaZr₀.₅Ge₀.₅O₃(001)", "structure": "perovskite", "substrate": "BaZr₀.₅Ge₀.₅O₃", "face": "(001)", "method": {"program": "dft", "version": "0.2.0 for most permittivities and relaxations of superlattices", "settings": "PAW at 520 eV. Each layer is relaxed in r²SCAN as a strained bulk crystal. Its band edges are those of a dielectric-dependent hybrid, which is PBE0 with its share of exact exchange set once to the inverse of the layer's electronic permittivity in r²SCAN. r²SCAN adds the shifts from a finer k-mesh and from spin–orbit coupling. The potentials at the atoms of an r²SCAN superlattice line up the two layers, whose middles are held while the interfaces relax, and the barriers are the mean of its two interfaces'."}, "check_against_measurements": {"summary": "The barrier for holes was compared with five measured junctions (Schafranek et al., 2011; Treske et al., 2015; Baniecki et al., 2017; Kim et al., 2019; Hoffmann et al., 2026), which are too few for a verdict. Two of the five are photoemission values that their authors think 0.3 and 0.4 eV too small, and two more junctions were left out since laboratories disagree. Its mean error was 0.58 eV in a value, more than the measured values' mean size of 0.34 eV, and 0.43 eV in a change between two junctions, which beats predicting no change (0.73 eV) only through one of the five. Two barriers calculated as 1.1 eV were measured as 0.16 and 0.30 eV, and one calculated as −0.54 eV as 0.15 eV. HSE06, which hadn't been chosen beforehand, did better on the same five, with 0.37 eV in a value and 0.16 eV in a change. The barrier for electrons did worse than predicting no change, with a mean error of 1.2 eV on six junctions, whose values were derived from valence offsets and gaps, or from tunnelling fits that their authors call underestimates (Kim et al., 2017 and 2019; Cho et al., 2021). Alloys and the gaps are unchecked.", "properties": {"barrier for holes": {"bar": "missed, with too few cases, an error in a change of 0.43 eV, against a bar of 0.35 and 0.73 for predicting no change, and an error in a value of 0.58 eV, against a bar of 0.17", "least_change_taken_as_resolved": "0.75 eV"}}, "failed": {"barrier for electrons": "an error in a change of 0.83 eV, against a bar of 0.13 and 0.27 for predicting no change"}}, "warnings": "An alloy is one small ordered cell, the interfaces are undoped, and the atoms don't vibrate. Whether a layer could be grown, or would relax its strain, separate or take another structure, is untested. Each bulk layer keeps a centre of inversion, so a ferroelectric is calculated unpolarised. The superlattice's free planes can polarise. In five junctions with a titanate, barring their moves in the plane changed the r²SCAN line-up by up to 0.05 eV. Relaxed in the DFT code's r²SCAN, eleven alloys' lattice constants lay from 0.1% below to 0.8% above the interpolated ones, so an alloy's strains can be out by that much. Two B cations in equal amounts are in rock-salt order, whose gap may be far from a random alloy's. The layers share an AO plane at one interface and a BO₂ plane at the other, and the barriers are the mean of the two. Those planes leave no charge even where the cations' valences differ, so any electron gas is left out.", "definitions": "The barrier for electrons is the second layer's conduction edge less the first's, and that for holes is the first's valence edge less the second's. Of the four methods, the last is the result, and the only one that the check against measurements speaks of. The substrate only sets the lattice in the plane. Strain is positive under tension, against a lattice that in an alloy is interpolated linearly between calculated ones.", "barriers_from_the_first_layer_into_the_second_eV": {"r²SCAN": {"electrons": -0.471, "holes": -0.249}, "HSE06": {"electrons": -0.447, "holes": -0.25}, "dielectric-dependent hybrid": {"electrons": -0.499, "holes": -0.321}, "that hybrid with spin–orbit coupling": {"electrons": -0.501, "holes": -0.326}}, "calculated_alignment": "straddling (type I)", "layers": [{"material": "BaZr₀.₅Sn₀.₅O₃", "is_an_ordered_model_of_an_alloy": true, "strains_along_the_cell_vectors_in_the_plane_percent": [-2.56, -2.56], "principal_strains_in_the_plane_percent": [-2.56, -2.56], "strain_along_the_growth_percent": 1.69, "mean_bonds_A": {"Zr–O": 2.075, "Sn–O": 2.05}, "mean_B_O_B_angles_degrees": {"in the plane": 173.2, "across the plane": 180.0}, "electronic_permittivity_r2scan": 4.26, "share_of_exact_exchange": 0.235, "orbitals_of_the_edges_r2scan": {"valence": {"O 2p": 0.995}, "conduction": {"O 2s": 0.171, "O 2p": 0.11, "Zr 5s": 0.011, "Zr 4d": 0.307, "Sn 5s": 0.395, "Ba 5p": 0.006}}, "gap_eV": {"r²SCAN": 5.131, "HSE06": 6.214, "dielectric-dependent hybrid": 6.822, "that hybrid with spin–orbit coupling": 6.825}, "structure_before_relaxing_A": {"symbols": ["O", "O", "O", "O", "O", "O", "O", "O", "O", "O", "O", "O", "Zr", "Sn", "Sn", "Zr", "Ba", "Ba", "Ba", "Ba"], "cell": [[5.744, 0.0, 0.0], [0.0, 5.744, 0.0], [0.0, 0.0, 8.466801]], "positions": [[1.2924, 1.5796, -0.21169], [4.1644, 1.2924, 0.21169], [1.5796, 4.4516, -0.21169], [4.4516, 4.1644, 0.21169], [0.287173, 0.0, 2.1167], [2.584827, 2.872, 2.1167], [1.5796, 1.2924, 4.44509], [4.4516, 1.5796, 4.02171], [1.2924, 4.1644, 4.44509], [4.1644, 4.4516, 4.02171], [-0.287173, 0.0, 6.3501], [3.159173, 2.872, 6.3501], [0.0, 0.0, 0.0], [2.872, 2.872, 0.0], [0.0, 0.0, 4.2334], [2.872, 2.872, 4.2334], [2.872, 0.0, 2.1167], [0.0, 2.872, 2.1167], [2.872, 0.0, 6.3501], [0.0, 2.872, 6.3501]]}, "structure_after_relaxing_A": {"symbols": ["O", "O", "O", "O", "O", "O", "O", "O", "O", "O", "O", "O", "Zr", "Sn", "Sn", "Zr", "Ba", "Ba", "Ba", "Ba"], "cell": [[5.744, 0.0, 0.0], [0.0, 5.744, 0.0], [3e-05, -0.000114, 8.476761]], "positions": [[1.360907, 1.532058, 8.476476], [4.211831, 1.360874, 0.000237], [1.532199, 4.383012, 8.476524], [4.383123, 4.211828, 0.000285], [0.000309, -3.1e-05, 2.126138], [2.871707, 2.871974, 2.112243], [1.511139, 1.339771, 4.238666], [4.404184, 1.511069, 4.238144], [1.339847, 4.232817, 4.238617], [4.232892, 4.404115, 4.238095], [5.743722, -8.3e-05, 6.350623], [2.872324, 2.871912, 6.364519], [0.0, 0.0, 0.0], [2.872, 2.872, 0.0], [1.5e-05, -5.7e-05, 4.238381], [2.872015, 2.871943, 4.238381], [2.872038, -3.7e-05, 2.119182], [-2.2e-05, 2.87198, 2.119198], [2.871993, -7.7e-05, 6.357579], [5.3e-05, 2.871906, 6.357563]]}}, {"material": "BaZr₀.₅Ge₀.₅O₃", "is_an_ordered_model_of_an_alloy": true, "strains_along_the_cell_vectors_in_the_plane_percent": [0.0, 0.0], "principal_strains_in_the_plane_percent": [0.0, 0.0], "strain_along_the_growth_percent": -0.78, "mean_bonds_A": {"Zr–O": 2.111, "Ge–O": 1.94}, "mean_B_O_B_angles_degrees": {"in the plane": 180.0, "across the plane": 180.0}, "electronic_permittivity_r2scan": 4.47, "share_of_exact_exchange": 0.224, "orbitals_of_the_edges_r2scan": {"valence": {"O 2p": 1.0}, "conduction": {"O 2s": 0.178, "O 2p": 0.124, "Zr 5s": 0.015, "Zr 4d": 0.319, "Ge 4s": 0.36}}, "gap_eV": {"r²SCAN": 4.41, "HSE06": 5.517, "dielectric-dependent hybrid": 6.003, "that hybrid with spin–orbit coupling": 5.997}, "structure_before_relaxing_A": {"symbols": ["O", "O", "O", "O", "O", "O", "O", "O", "O", "O", "O", "O", "Zr", "Ge", "Ge", "Zr", "Ba", "Ba", "Ba", "Ba"], "cell": [[5.744, 0.0, 0.0], [0.0, 5.744, 0.0], [0.0, 0.0, 8.123]], "positions": [[1.2924, 1.5796, -0.203081], [4.1644, 1.2924, 0.203081], [1.5796, 4.4516, -0.203081], [4.4516, 4.1644, 0.203081], [0.287191, 0.0, 2.03075], [2.584809, 2.872, 2.03075], [1.2924, 1.5796, 4.264581], [4.1644, 1.2924, 3.858419], [1.5796, 4.4516, 4.264581], [4.4516, 4.1644, 3.858419], [-0.287191, 0.0, 6.09225], [3.159191, 2.872, 6.09225], [0.0, 0.0, 0.0], [2.872, 2.872, 0.0], [0.0, 0.0, 4.0615], [2.872, 2.872, 4.0615], [2.872, 0.0, 2.03075], [0.0, 2.872, 2.03075], [2.872, 0.0, 6.09225], [0.0, 2.872, 6.09225]]}, "structure_after_relaxing_A": {"symbols": ["O", "O", "O", "O", "O", "O", "O", "O", "O", "O", "O", "O", "Zr", "Ge", "Ge", "Zr", "Ba", "Ba", "Ba", "Ba"], "cell": [[5.744, 0.0, 0.0], [0.0, 5.744, 0.0], [-4.3e-05, 0.0, 8.05983]], "positions": [[1.495689, 1.495737, 8.059821], [4.248267, 1.495734, 1.2e-05], [1.495689, 4.248266, 8.059818], [4.248267, 4.248263, 9e-06], [8e-06, -4e-06, 2.103871], [2.871971, 2.871996, 1.926044], [1.376246, 1.376266, 4.029927], [4.367711, 1.376263, 4.029906], [1.376246, 4.367737, 4.029923], [4.367711, 4.367734, 4.029903], [5.743949, 4e-06, 5.955959], [2.871986, 2.872004, 6.133786], [0.0, 0.0, 0.0], [2.872, 2.872, -0.0], [-2.2e-05, 0.0, 4.029915], [2.871978, 2.872, 4.029915], [2.871994, -3e-06, 2.01496], [-1.5e-05, 2.871997, 2.014955], [2.871963, 3e-06, 6.04487], [-2.8e-05, 2.872003, 6.044874]]}}], "superlattice": {"thicknesses_A": {"BaZr₀.₅Ge₀.₅O₃": 22.2, "BaZr₀.₅Sn₀.₅O₃": 27.5}, "atoms_held": [1, 3, 6, 8, 11, 14, 17, 20, 23, 26, 29, 31, 34, 36, 39, 42, 45, 48, 51, 53, 56, 59, 63, 66, 70, 73, 76, 79, 82, 85, 89, 92, 95, 98, 102, 105, 108, 111, 115, 118], "structure_before_relaxing_A": {"symbols": ["O", "O", "O", "O", "O", "O", "O", "O", "O", "O", "O", "O", "O", "O", "O", "O", "O", "O", "O", "O", "O", "O", "O", "O", "O", "O", "O", "O", "O", "O", "O", "O", "O", "Zr", "Zr", "Zr", "Ge", "Ge", "Ge", "Ge", "Ge", "Zr", "Zr", "Zr", "Ba", "Ba", "Ba", "Ba", "Ba", "Ba", "Ba", "Ba", "Ba", "Ba", "Ba", "O", "O", "O", "O", "O", "O", "O", "O", "O", "O", "O", "O", "O", "O", "O", "O", "O", "O", "O", "O", "O", "O", "O", "O", "O", "O", "O", "O", "O", "O", "O", "O", "O", "O", "O", "O", "O", "O", "O", "Zr", "Zr", "Zr", "Sn", "Sn", "Sn", "Sn", "Sn", "Sn", "Sn", "Zr", "Zr", "Zr", "Ba", "Ba", "Ba", "Ba", "Ba", "Ba", "Ba", "Ba", "Ba", "Ba", "Ba", "Ba", "Ba"], "cell": [[5.744, 0.0, 0.0], [0.0, 5.744, 0.0], [-2.1e-05, -0.00037, 49.714006]], "positions": [[1.495711, 1.495366, 49.713997], [1.495689, 1.495737, 8.059821], [1.495646, 1.495737, 16.119651], [4.248224, 1.495734, 8.059842], [4.248181, 1.495734, 16.119672], [1.495711, 4.247896, 49.713994], [1.495689, 4.248266, 8.059818], [1.495646, 4.248266, 16.119648], [4.248224, 4.248263, 8.059839], [4.248181, 4.248263, 16.119669], [8e-06, -4e-06, 2.103871], [5.743965, -4e-06, 10.163701], [5.743922, -4e-06, 18.223531], [2.871971, 2.871996, 1.926044], [2.871928, 2.871996, 9.985874], [2.871885, 2.871996, 18.045704], [1.376246, 1.376266, 4.029927], [1.376203, 1.376266, 12.089757], [1.37616, 1.376266, 20.149587], [4.367711, 1.376263, 4.029906], [4.367668, 1.376263, 12.089736], [4.367625, 1.376263, 20.149566], [1.376246, 4.367737, 4.029923], [1.376203, 4.367737, 12.089753], [1.37616, 4.367737, 20.149583], [4.367711, 4.367734, 4.029903], [4.367668, 4.367734, 12.089733], [4.367625, 4.367734, 20.149563], [5.743949, 4e-06, 5.955959], [5.743906, 4e-06, 14.015789], [2.871986, 2.872004, 6.133786], [2.871943, 2.872004, 14.193616], [2.8719, 2.872004, 22.253446], [0.0, -0.0, 0.0], [5.743957, -0.0, 8.05983], [5.743914, -0.0, 16.11966], [2.871957, 2.872, 8.05983], [2.871914, 2.872, 16.11966], [5.743978, -0.0, 4.029915], [5.743935, -0.0, 12.089745], [5.743892, -0.0, 20.149575], [2.871978, 2.872, 4.029915], [2.871935, 2.872, 12.089745], [2.871892, 2.872, 20.149575], [2.871994, -3e-06, 2.01496], [2.871951, -3e-06, 10.07479], [2.871908, -3e-06, 18.13462], [5.743985, 2.871997, 2.014955], [5.743942, 2.871997, 10.074785], [5.743899, 2.871997, 18.134615], [2.871963, 3e-06, 6.04487], [2.87192, 3e-06, 14.1047], [5.743972, 2.872003, 6.044874], [5.743929, 2.872003, 14.104704], [5.743886, 2.872003, 22.164534], [1.360766, 1.532143, 24.283438], [1.360796, 1.53203, 32.760199], [1.360826, 1.531915, 41.23696], [4.21172, 1.360846, 24.28396], [4.21175, 1.360732, 32.760721], [4.21178, 1.360618, 41.237482], [4.211831, 1.360874, 0.000237], [1.532058, 4.383098, 24.283486], [1.532088, 4.382984, 32.760247], [1.532118, 4.38287, 41.237008], [4.383012, 4.2118, 24.284008], [4.383042, 4.211686, 32.760769], [4.383072, 4.211572, 41.23753], [4.383123, 4.211828, 0.000285], [0.000198, -6e-05, 26.409861], [0.000228, -0.000174, 34.886622], [0.000258, -0.000288, 43.363383], [2.871596, 2.871946, 26.395966], [2.871626, 2.871832, 34.872727], [2.871656, 2.871718, 43.349488], [1.511028, 1.339742, 28.522389], [1.511058, 1.339628, 36.99915], [1.511088, 1.339514, 45.475911], [4.404073, 1.51104, 28.521867], [4.404103, 1.510926, 36.998628], [4.404133, 1.510812, 45.475389], [1.339736, 4.232789, 28.52234], [1.339766, 4.232675, 36.999101], [1.339796, 4.23256, 45.475862], [4.232781, 4.404086, 28.521818], [4.232811, 4.403972, 36.998579], [4.232841, 4.403858, 45.47534], [5.743581, 2e-06, 22.157585], [5.743611, -0.000112, 30.634346], [5.743641, -0.000226, 39.111107], [5.743671, -0.00034, 47.587868], [2.872213, 2.871884, 30.648242], [2.872243, 2.87177, 39.125003], [2.872273, 2.871655, 47.601764], [5.743889, -2.9e-05, 24.283723], [5.743919, -0.000143, 32.760484], [5.743949, -0.000257, 41.237245], [2.871889, 2.871971, 24.283723], [2.871919, 2.871858, 32.760484], [2.871949, 2.871743, 41.237245], [2.872, 2.872, -0.0], [5.743904, -8.6e-05, 28.522104], [5.743934, -0.0002, 36.998865], [5.743964, -0.000314, 45.475626], [2.871904, 2.871915, 28.522104], [2.871934, 2.871801, 36.998865], [2.871964, 2.871686, 45.475626], [2.871927, -6.6e-05, 26.402905], [2.871957, -0.00018, 34.879666], [2.871987, -0.000294, 43.356427], [5.743867, 2.871951, 26.402921], [5.743897, 2.871838, 34.879682], [5.743927, 2.871724, 43.356443], [2.871852, 8e-06, 22.164541], [2.871882, -0.000106, 30.641302], [2.871912, -0.00022, 39.118063], [2.871942, -0.000334, 47.594824], [5.743942, 2.871878, 30.641286], [5.743972, 2.871764, 39.118047], [2e-06, 2.87165, 47.594808]]}, "structure_after_relaxing_A": {"symbols": ["O", "O", "O", "O", "O", "O", "O", "O", "O", "O", "O", "O", "O", "O", "O", "O", "O", "O", "O", "O", "O", "O", "O", "O", "O", "O", "O", "O", "O", "O", "O", "O", "O", "Zr", "Zr", "Zr", "Ge", "Ge", "Ge", "Ge", "Ge", "Zr", "Zr", "Zr", "Ba", "Ba", "Ba", "Ba", "Ba", "Ba", "Ba", "Ba", "Ba", "Ba", "Ba", "O", "O", "O", "O", "O", "O", "O", "O", "O", "O", "O", "O", "O", "O", "O", "O", "O", "O", "O", "O", "O", "O", "O", "O", "O", "O", "O", "O", "O", "O", "O", "O", "O", "O", "O", "O", "O", "O", "O", "Zr", "Zr", "Zr", "Sn", "Sn", "Sn", "Sn", "Sn", "Sn", "Sn", "Zr", "Zr", "Zr", "Ba", "Ba", "Ba", "Ba", "Ba", "Ba", "Ba", "Ba", "Ba", "Ba", "Ba", "Ba", "Ba"], "cell": [[5.744, 0.0, 0.0], [0.0, 5.744, 0.0], [-2.1e-05, -0.00037, 49.714006]], "positions": [[1.43044, 1.460233, 49.642433], [1.495689, 1.495737, 8.059821], [1.495368, 1.495674, 16.119519], [4.248224, 1.495734, 8.059842], [4.248708, 1.4954, 16.11951], [1.466082, 4.315449, 49.642264], [1.495689, 4.248266, 8.059818], [1.49564, 4.248966, 16.119562], [4.248224, 4.248263, 8.059839], [4.248953, 4.248732, 16.119565], [0.001159, -0.001409, 2.105961], [5.743965, -4e-06, 10.163701], [5.744495, 0.000518, 18.229432], [2.873611, 2.870317, 2.002053], [2.871928, 2.871996, 9.985874], [2.872435, 2.87234, 18.036103], [1.376713, 1.373053, 4.040987], [1.376203, 1.376266, 12.089757], [1.375763, 1.374236, 20.161054], [4.370332, 1.375978, 4.040524], [4.367668, 1.376263, 12.089736], [4.370878, 1.37576, 20.160932], [1.374016, 4.366871, 4.040935], [1.376203, 4.367737, 12.089753], [1.374189, 4.369389, 20.16094], [4.367579, 4.369368, 4.040517], [4.367668, 4.367734, 12.089733], [4.369401, 4.370937, 20.160853], [5.743862, -0.000269, 5.960955], [5.743906, 4e-06, 14.015789], [2.87196, 2.871857, 6.155105], [2.871943, 2.872004, 14.193616], [2.872818, 2.872843, 22.207274], [0.001977, -0.001176, -0.048309], [5.743957, 0.0, 8.05983], [5.744229, 0.000141, 16.122882], [2.871957, 2.872, 8.05983], [2.872206, 2.872155, 16.116409], [5.743857, -0.000269, 4.030621], [5.743935, 0.0, 12.089745], [5.744558, 0.000624, 20.169795], [2.871456, 2.871783, 4.063049], [2.871935, 2.872, 12.089745], [2.872587, 2.872685, 20.138677], [2.872266, -0.000151, 2.035253], [2.871951, -3e-06, 10.07479], [2.872444, 0.00046, 18.133928], [5.742774, 2.871707, 2.035349], [5.743942, 2.871997, 10.074785], [5.744431, 2.872358, 18.133923], [2.872018, -0.00016, 6.05704], [2.87192, 3e-06, 14.1047], [5.743937, 2.871825, 6.057076], [5.743929, 2.872003, 14.104704], [5.744539, 2.872615, 22.176112], [1.435218, 1.456249, 24.29348], [1.360796, 1.53203, 32.760199], [1.378227, 1.514334, 41.224569], [4.288704, 1.435344, 24.293723], [4.21175, 1.360732, 32.760721], [4.229148, 1.377452, 41.224756], [4.284211, 1.426166, -0.07091], [1.456018, 4.309732, 24.293537], [1.532088, 4.382984, 32.760247], [1.515114, 4.36547, 41.224576], [4.309582, 4.289015, 24.293992], [4.383042, 4.211686, 32.760769], [4.366198, 4.228434, 41.224939], [4.320038, 4.278905, -0.070724], [0.000503, 0.000449, 26.403074], [0.000228, -0.000174, 34.886622], [0.000453, -0.000964, 43.341442], [2.872094, 2.87235, 26.403848], [2.871626, 2.871832, 34.872727], [2.872168, 2.871014, 43.321102], [1.486829, 1.364339, 28.522495], [1.511058, 1.339628, 36.99915], [1.475124, 1.375037, 45.439284], [4.380012, 1.486832, 28.522119], [4.404103, 1.510926, 36.998628], [4.368223, 1.47181, 45.438601], [1.364434, 4.257554, 28.522483], [1.339766, 4.232675, 36.999101], [1.378552, 4.268735, 45.438965], [4.257576, 4.379876, 28.522126], [4.232811, 4.403972, 36.998579], [4.272114, 4.364648, 45.438727], [5.744454, 0.000652, 22.108501], [5.743721, -9.7e-05, 30.633766], [5.743641, -0.000226, 39.111107], [5.746285, -0.003152, 47.547027], [2.872269, 2.871935, 30.650219], [2.872243, 2.87177, 39.125003], [2.876488, 2.868884, 47.545125], [5.744421, 0.000614, 24.271511], [5.743919, -0.000143, 32.760484], [5.744064, -0.000477, 41.225724], [2.872436, 2.872618, 24.306733], [2.871919, 2.871858, 32.760484], [2.872115, 2.871474, 41.222801], [2.873739, 2.870718, -0.083367], [5.744166, 0.000129, 28.518325], [5.743934, -0.0002, 36.998865], [5.745264, -0.001654, 45.443078], [2.872158, 2.872122, 28.527033], [2.871934, 2.871801, 36.998865], [2.873021, 2.870343, 45.43371], [2.872313, 0.000336, 26.401627], [2.871957, -0.00018, 34.879666], [2.87259, -0.001071, 43.333064], [5.744249, 2.872452, 26.401682], [5.743897, 2.871838, 34.879682], [5.744382, 2.871169, 43.333205], [2.872513, 0.000678, 22.176104], [2.872012, -1.1e-05, 30.639632], [2.871912, -0.00022, 39.118063], [2.873444, -0.001359, 47.546931], [5.744059, 2.87196, 30.639586], [5.743972, 2.871764, 39.118047], [2.4e-05, 2.870889, 47.547065]]}}, "run_times": ["r²SCAN relaxation of a strained layer in the DFT code, 4 runs (20 atoms): 22 to 60 s each on 16 vCPUs (AMD EPYC, Intel Xeon).", "r²SCAN bands and permittivity of a strained layer in the DFT code (20 atoms): 188 s on 16 vCPUs (Intel Xeon).", "r²SCAN, HSE06, dielectric-dependent hybrid and spin–orbit levels of a strained layer in the DFT code, 2 runs (20 atoms): 205 to 492 s each on 16 vCPUs (Intel Xeon).", "r²SCAN bands and permittivity of a strained layer in the DFT code (20 atoms): 759 s on 16 vCPUs (Intel Xeon).", "r²SCAN relaxation of the superlattice (120 atoms): 313 s on 16 vCPUs (Intel Xeon)."]}